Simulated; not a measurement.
{"material": "amorphous Hf₅₉Al₄₁ oxynitride with 24% N", "family": "amorphous high-κ oxides", "design": {"base": "Al", "second": "Hf", "second_percent": 59, "third": null, "third_percent": 0, "fourth": null, "fourth_percent": 0, "nitrogen": 24}, "nominal_atomic_percent": {"Al": 15.75, "Hf": 22.67, "N": 14.78, "O": 46.8}, "method": "The learned potential PET-MAD-S 1.6 cooled 6 melts of about 99 atoms (starting temperature 4100 to 4500 K) at 91 to 98 K/ps, with its pressure corrected to DFT's, to 45% of their starting temperature, and then to 300 K in a few ps. r²SCAN+rVV10 then relaxed each glass's atoms and volume at 0 K. Springs kept the hot anions from pairing. So fast a quench leaves more disorder than a real glass has, and the composition may really crystallise or unmix. VASP then calculated the cells in r²SCAN+rVV10 at one k-point, without spin. A cell counts as relaxed if no force is over 0.15 eV/Å. A learned potential proposes how the ions follow a strain or a field, and directions in which it slides are pinned. That can leave one cell's modulus a fifth too high. The moduli are Voigt's averages, an upper bound. Neighbours are counted within 1.32 times the cation's usual distance to its three nearest anions, and their means are over the cations. The mean bond length averages each kind of bond's median. The formation energy is from the elements' crystals and molecules, whose runs had their own cutoff and k-meshes, with no correction. The electrons' responses are plain r²SCAN's. The spectrum is of independent electrons on a finer mesh, with the empty bands raised by HSE06's shift. Tauc's line is fitted where α is 30,000 to 200,000 per cm, and no gap is given where it ends well below the cells' lowest transitions. The index is at 633 nm, from ε∞ in a finite field, with that spectrum's dispersion.", "check_against_measurements": {"summary": "Against measurements on dense films and bulk glasses of oxides and oxynitrides, this method's mean error, and its root-mean-square error in a change, were: density 1% low and 5% (45 cases); Young's modulus 18% low and 21% (29 cases); index 1% high and 3% (34 cases); dielectric constant κ 3% low and 37% (76 cases); Tauc gap 13% low and 23% (31 cases, and 1 with no value). Over amorphous materials of all sorts, they were 1% high and 2% for 50 bond lengths, and 1% high and 13% for 53 coordination numbers. No formation energy or thermal conductivity was compared.", "properties": {"density": {"bar": "met", "least_change_taken_as_resolved": "12%"}, "Young's modulus": {"bar": "missed, with an error in a change of 21% (23% among films), against a bar of 11% and 64% for predicting no change", "least_change_taken_as_resolved": "26%"}, "refractive index": {"bar": "missed, with an error in a change of 4.1% among films, against a bar of 3.5% and 19% for predicting no change", "least_change_taken_as_resolved": "7%"}, "dielectric constant κ": {"bar": "missed, with an error in a change of 37% (45% among films), against a bar of 15% and 90% for predicting no change", "least_change_taken_as_resolved": "57%"}, "Tauc gap": {"bar": "missed, with an error in a change of 23%, against a bar of 9% and 39% for predicting no change", "least_change_taken_as_resolved": "26%"}, "mean bond length": {"bar": "missed, with an error in a change of 2.7% among films, against a bar of 2% and 22% for predicting no change", "least_change_taken_as_resolved": "4%"}, "mean coordination number": {"bar": "missed, with an error in a change of 13% (15% among films), against a bar of 10% and 69% for predicting no change", "least_change_taken_as_resolved": "17%"}}}, "density_g_per_cm3": {"mean": 7.582, "standard_error": 0.048, "cells": 6}, "youngs_modulus_gpa": {"mean": 161.096, "standard_error": 3.938, "cells": 6}, "refractive_index": {"mean": 2.109, "standard_error": 0.006, "cells": 4}, "static_dielectric_constant": {"mean": 16.48, "standard_error": 0.161, "cells": 4}, "tauc_gap_ev": {"mean": 4.049, "standard_error": 0.088, "cells": 4}, "mean_coordination": {"mean": 5.432, "standard_error": 0.042, "cells": 6}, "mean_bond_length_angstrom": {"mean": 2.026, "standard_error": 0.002, "cells": 6}, "formation_energy_ev_per_atom": {"mean": -3.007, "standard_error": 0.007, "cells": 6}, "reuss_lower_bound_on_youngs_modulus_gpa": 149.268, "neighbours": {"Al": {"N": {"number": 1.17, "median_distance_angstrom": 1.871}, "O": {"number": 3.266, "median_distance_angstrom": 1.809}}, "Hf": {"N": {"number": 1.733, "median_distance_angstrom": 2.136}, "O": {"number": 4.393, "median_distance_angstrom": 2.124}}, "N": {"Al": {"number": 1.25, "median_distance_angstrom": 1.871}, "Hf": {"number": 2.659, "median_distance_angstrom": 2.136}}, "O": {"Al": {"number": 1.1, "median_distance_angstrom": 1.809}, "Hf": {"number": 2.125, "median_distance_angstrom": 2.124}}}, "spectrum": {"note": "Near and below the gap it includes the defect states that so fast a quench leaves.", "photon_energy_ev": [3.0, 3.5, 4.0, 4.5, 5.0, 5.5, 6.0, 6.5, 7.0], "epsilon_2": [0.0, 0.0, 0.125, 0.275, 0.627, 1.438, 2.414, 3.261, 4.008]}, "notes_on_the_results": {"remarks": ["HSE06's highest filled and lowest empty levels at Γ, which may be a defect's, lie 3.98, 4.17, 4.10, 3.99 eV apart in the cells. It puts the six levels on each side of the gap 0.90 eV further apart, on average, than r²SCAN does.", "Tauc's line is fitted to the cells' mean r²SCAN spectrum of independent electrons, raised by that much, where α is 30,000 to 200,000 cm⁻¹. α first reaches 10,000 cm⁻¹ at 4.00 eV and 100,000 cm⁻¹ at 5.15 eV.", "The cells' own indices are 2.096, 2.106, 2.124, 2.108, and those cells' mean density is 7.542 g/cm³."]}, "run_times": ["melt and quench on the learned potential PET-MAD-S 1.6 (with VASP's single points, to correct its pressure), 6 runs (99 to 101 atoms): 4,730 to 13,164 s each on 4 vCPUs (AMD EPYC, Intel Xeon).", "r²SCAN+rVV10 relaxation in VASP, 6 runs (99 to 101 atoms): 284 to 522 s each on 16 vCPUs (AMD EPYC, Intel Xeon).", "r²SCAN response to a field in VASP, 4 runs (99 to 101 atoms): 1,007 to 1,410 s each on 16 vCPUs (AMD EPYC, Intel Xeon).", "r²SCAN+rVV10 force constants in VASP, 4 runs (99 to 101 atoms): 442 to 802 s each on 16 vCPUs (AMD EPYC, Intel Xeon).", "r²SCAN+rVV10 elastic constants in VASP, 6 runs (99 to 101 atoms): 790 to 1,364 s each on 16 vCPUs (AMD EPYC, Intel Xeon).", "HSE06 levels in VASP, 4 runs (99 to 101 atoms): 143 to 249 s each on 16 vCPUs (AMD EPYC, Intel Xeon).", "r²SCAN optical spectrum in VASP, 4 runs (99 to 101 atoms): 590 to 1,070 s each on 16 vCPUs (AMD EPYC, Intel Xeon)."]}